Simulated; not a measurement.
{"formula": "Ca2CoZnN", "space_group": "P4/mmm", "property": "plasma frequency and Fermi velocity", "method": {"name": "r²SCAN", "program": "The DFT code and BoltzTraP2 26.3.1", "known_error": "In our tests on 28 metals, its plasma frequencies missed the measured ones by 13% in the median and were mostly too high, most of all in the magnets Fe and FeSn, at 1.7 and 2.6 times the measured."}, "notes": ["BoltzTraP2 interpolated the bands from 1810 irreducible k-points. The sums over the Fermi surface are at 300 K, without spin–orbit coupling. The plasma frequency is Drude's, unscreened. All electrons are taken to have one mean free path λ, which isn't calculated. Correlations that make electrons heavier are left out.", "These are the figures of the magnetic order that is given, and can change much with that order.", "The remaining notes are on the crystal's structure and ground state.", "r²SCAN can give a metal moments that are too large, or that the real one lacks, and can choose the wrong order.", "r²SCAN puts the magnetic metals Cr, Fe and Co too low in energy beside many of their compounds, so this crystal's energy above the hull may be too high."], "structure": {"cell": {"a": 5.023, "c": 3.554}, "sites": [["Ca", "2e", 0, 0.5, 0.5], ["Co", "1a", 0, 0, 0], ["Zn", "1c", 0.5, 0.5, 0], ["N", "1b", 0, 0, 0.5]], "relaxed_in": "r²SCAN", "starting_structure": "a calculated one from the Alexandria database"}, "values": {"plasma_frequency_eV": 3.5, "rms_fermi_velocity_1e5_m_per_s": 4.03, "resistivity_times_mean_free_path_1e-16_ohm_m2": 17.0, "lowest_plasma_frequency_eV": 3.47, "highest_plasma_frequency_eV": 3.51, "resistivity_times_mean_free_path_along_best_axis_1e-16_ohm_m2": 16.2, "resistivity_times_mean_free_path_along_worst_axis_1e-16_ohm_m2": 18.9}, "ground_state": {"method": "r²SCAN", "program": "dft", "energy_above_hull_meV_per_atom": 111, "magnetic_order": "antiferromagnetic"}, "notes_on_the_results": {"notes": ["The plasma frequency is 3.51 eV in the ab plane and 3.47 along c, with a root mean square of 3.50. On their own k-mesh, these sums have 0.52 states per eV and atom at the Fermi level.", "The resistivity times λ is 16.2 × 10⁻¹⁶ Ω m² in the ab plane and 18.9 along c, with a harmonic mean of 17.0."]}, "run_times": {"this_property": ["r²SCAN single point with band energies, 10 runs (10 atoms, 512 k-points, spin-polarised): from 15 s (bands at 50 k-points) to 45 s (bands at 905 k-points) on 16 vCPUs (AMD EPYC), summing to 5.8 min.", "BoltzTraP2, band interpolation and Boltzmann transport, 5 runs (10 atoms, 10 bands): from 5 s (50 irreducible k-points) to 29 s (1,810 irreducible k-points) on 4 vCPUs (AMD EPYC), summing to 56 s.", "Together these used 96 vCPU-minutes."]}}